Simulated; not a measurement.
{"film": "amorphous In–Ga–Zn oxide (In:Ga:Zn = 10:1:1)", "defect": "one added F", "series": "Added F atoms in amorphous In–Ga–Zn oxide (In:Ga:Zn = 10:1:1), from site to site", "method": "Plane-wave PAW DFT in our DFT code, at the one k-point (¼, ¼, ¼) and at the film's own fixed lattice. r²SCAN found the structures, with the middle of a smooth cutoff at 330 eV in the searches and then at 540 eV. HSE06, DD-PBE0 and HISS are single points at those structures, at 510 eV. DD-PBE0 has 1/ε∞ = 0.25 of exact exchange, by the film's calculated ε∞, and HISS is a double range-separated hybrid. An even number of electrons was relaxed without spin, and then tested for a lower magnetic state in r²SCAN, but not in the hybrids. \"HSE06, relaxed\" is no single point, but has each structure converged again in HSE06. At each charge DFT relaxed starting structures about the site. Where a first round of those gave a form of the wanted sort, with an even number of electrons, a learned potential proposed more. The lowest form of that sort was taken, which needn't be the lowest in the cell. Where hops were searched, it then settled, step by step, into any lower minimum that it reaches with its charge kept, either over less than 0.2 eV or, if that minimum is no hop away, by a way no higher than its lowest hop. The film wasn't annealed about it. Only the ion F⁻ was searched, between the film's atoms or in the place of an O that it pushes out. The first starts lay within about 3.5 Å of the chosen O, and were followed wherever they relaxed to. A formation energy has the Fermi level at the same method's conduction edge, counts F from ½F₂ at rest, and has Kumagai and Oba's correction for a charge's images. The edges are from a 2×2×2 mesh through Γ. Electrons that spread over more than a quarter of the atoms are the band's, and give no value. Atoms' charges and spins, lengths and harmonic wavenumbers are r²SCAN's, the last with all but the defect's own atoms held. A free energy adds the ideal gases, those atoms' modes and an O₂'s spin states, less the chosen O's three modes for each O of the film that those atoms include or replace, and no other change in the film's vibrations or edges. To see whether the glass itself had relaxed, each of r²SCAN's forms was undone and relaxed, which can miss a gain. A form one hop away wasn't, and may include one. It's the end of a hop that was recorded, and others may end lower. In, Ga and Zn count as bonded to O, F or N within 2.65, 2.35 and 2.5 Å, and to Cl within 0.35 more. Two anions are bonded within 2.1 Å, or 2.3 with Cl. A metal's count of O leaves out an added O₂. Its bond to O is broken or made if it passes that length by 0.15 Å on both sides. Coordinates are in Å from the middle of the defect's anions, or from the O that has most of a lone hole, as are a form's distances to the chosen site and to other forms. The film's change leaves out any atom that is added or taken out, with its bonds.", "film's_making": "The film is modelled by 7 cubic, periodic and stoichiometric cells of 177 atoms, with no surface and no hydrogen of their own. A learned potential cooled each from a melt, at 30 K/ps from 1,900 to 700 K, at no pressure. Most compositions were cooled more slowly, but those like this one then tend to crystallise. 1 more of this film's cells was dropped for beginning to crystallise. r²SCAN relaxed the cells to zero pressure, though a cube keeps a shear stress of about 1 GPa, and aged them: it put a vacancy (neutral, and +2) or a proton at each O, or a hydride beside each metal atom, relaxed, undid that and relaxed again, and kept any form that was over 0.04 eV lower with no O–O or metal–metal bond. A wider search can still find lower ones. A sputtered or ALD film isn't made so, and its structure may differ.", "known_errors": "At 30 sites of ten such defects in three compositions, r²SCAN's search was repeated with up to twice the starts and other random shakes. Of their 55 forms, 51 kept their energy within 0.05 eV. The other four differed by 0.3 to 0.5 eV (20 to 35% of r²SCAN's mean gap), two each way, so a search can miss a lower form. In cells four times as large, relaxed again in r²SCAN at the lower cutoff and with no new search, 55 formation energies moved by 0.13 eV, and 39 levels by 0.12 (root mean squares; both about 9% of that gap). Those of charged added O, of two holes and of two trapped electrons moved by up to 0.5. At the same structures, 16 r²SCAN levels differed in VASP by 0.04 eV, and 47 formation energies by 0.08 (root mean squares; 3 and 6% of that gap).", "lab_check": "No energy or level of this defect in an amorphous film was compared with a measurement, so those and their trends with composition are unchecked. In crystals, the enthalpies of making ZnF₂ and GaF₃ from their metals' oxides and F₂, with O₂ given off, were compared with measured ones, at 298 K and with r²SCAN's harmonic modes. HSE06's were 2.5% off (0.05 eV for each F; a root mean square), within our bar of 0.2 eV, r²SCAN's and DD-PBE0's 3%, and HISS's 6%. HSE06's gap of amorphous InGaZnO₄ is 21% under measured ones, and DD-PBE0's and HISS's are 8 to 9% over.", "cell": {"atoms": "In60 Ga6 Zn6 O105", "side_Å": 13.24, "film's_density_g/cm³": 6.57}, "site": "cell 3, site 87, an O that was chosen at random, apart from its cell's others", "cell's_gap_eV": {"r²SCAN": 0.88, "HSE06": 1.93, "DD-PBE0": 2.62, "HISS": 2.84, "HSE06, relaxed": 2.02}, "calculated_static_permittivity_in_the_correction": 14.6, "charges": [{"charge": "−1", "starting_structures": "54", "it_is": "a fluoride ion", "its_anions": [{"atom": "F", "its_metals_(and_how_many_O_each_has)": "Zn at 2.10 Å (4 O), In at 2.17 Å (5 O), In at 2.35 Å (5 O)", "Bader_charge_e": -0.81}], "from_the_chosen_site_Å": 5.54, "film's_change": {"furthest_move": "O by 1.92 Å", "move_over_0.5_Å": "8 O, 1 In and 1 Zn", "bonds_broken": "4 In–O and 1 Zn–O", "bonds_made": "4 In–O and 1 Zn–O"}, "atoms_within_3.5_Å_xyz": "F 0.00 0.00 0.00; Zn -1.64 1.19 0.57; In 0.25 -1.38 -1.65; In 1.51 1.02 1.48; O -0.61 1.15 2.23; O 1.77 -0.01 -2.17; O 1.27 -2.56 -0.26; O -1.29 2.69 -0.53; O -1.60 -2.47 -0.95; O 1.83 -0.91 2.36; O -2.93 0.49 -0.96; O -0.87 -0.18 -3.05; In -2.99 -1.33 0.22; O -1.60 -2.25 1.83; O 1.62 2.89 0.58; In -1.18 -0.59 3.23", "its_own_atoms'_wavenumbers_cm⁻¹": [406, 223, 159], "formation_energy_eV": {"r²SCAN": -2.93, "HSE06": -2.78, "DD-PBE0": -3.1, "HISS": -3.43, "HSE06, relaxed": -2.8}, "of_which_the_images'_correction_in_r²SCAN_eV": 0.08, "to_add_for_a_free_energy_eV": {"against": "1 bar of F₂"}}], "note_on_the_runs": "A run of rough relaxations has up to four, with the time of all and the steps of the longest.", "run_times": ["rough r²SCAN relaxations of a search, in our DFT code, 17 runs (177 to 178 atoms): 141 to 2,537 s each on 4 vCPUs (AMD EPYC, Intel Xeon).", "relaxations with a learned potential, and not DFT (178 atoms): 7 s on one shared H100.", "r²SCAN relaxation and single point, in our DFT code, 3 runs (177 to 178 atoms): 228 to 444 s each on 8 vCPUs (AMD EPYC, Intel Xeon).", "single points in HSE06, DD-PBE0, HISS, with the search for lower states, in our DFT code (178 atoms): 106 s on one H100.", "HSE06 relaxation and single point, in our DFT code (178 atoms): 37 s on one H100.", "r²SCAN force constants by finite differences, in our DFT code, 2 runs (177 to 178 atoms): 233 to 305 s each on 8 vCPUs (AMD EPYC).", "the molecule F₂ in each method, with its modes, in our DFT code (2 atoms): 194 s on 8 vCPUs (AMD EPYC 9755).", "rough r²SCAN relaxations of a search, in our DFT code (177 atoms): 65 s on 8 vCPUs (AMD EPYC).", "single points in HSE06, DD-PBE0, HISS, with the search for lower states, in our DFT code (177 atoms): 40 s on one H200.", "HSE06 relaxation and single point, in our DFT code (177 atoms): 21 s on one H200.", "single points in r²SCAN, HSE06, DD-PBE0, HISS, with the search for lower states, in our DFT code (177 atoms): 129 s on one H200.", "single points in HSE06, with the search for lower states, in our DFT code (177 atoms): 39 s on one H200."]}